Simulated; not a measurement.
{"formula": "C13H11Cl2NO2S", "space_group": "P-1", "property": "effective masses", "method": {"name": "r²SCAN+rVV10 without spin–orbit coupling or phonons, as the bare bands' conductivity masses, averaged over each edge's carriers at 300 K", "program": "The DFT code and BoltzTraP2 26.3.1"}, "notes": ["A carrier's mass is the harmonic mean over directions.", "The distance to the next band is the least at one k-point, among the states within 0.1 eV of the edge.", "A density-of-states mass gives the effective density of states at 300 K, and can lie under the conductivity mass where a band isn't parabolic.", "Values are capped at 50 mₑ. A heavier mass is only rough, and the interpolation's noise can make it far too light.", "Coordinates of k are in the reciprocal axes of the conventional cell.", "The remaining notes are on the crystal's structure and ground state.", "In a crystal of molecules, the gap in r²SCAN+rVV10 was typically 35 to 45% narrower than by G₀W₀ in our tests."], "caution": "Some of these results are doubtful; see the notes after them.", "values": {"electron_mass_mₑ": 2.8, "electron_masses_by_direction_mₑ": {"at 19° from [10−1]": 1.7, "at 9° from [101]": 3.1, "at 13° from b": 6.3}, "electron_density_of_states_mass_mₑ": 2.6, "effective_density_of_conduction_states_at_300_K_per_cm3": 1e+20, "conduction_bottom_at": "zone-boundary point k = (−0.5, 0.5, 0.5)", "distance_to_the_next_conduction_band_eV": 0.14, "hole_mass_mₑ": 11, "hole_masses_by_direction_mₑ": {"at 10° from a": 5.5, "at 18° from [01−1]": 14, "at 16° from the normal to the ac plane": "over 50"}, "hole_density_of_states_mass_mₑ": 8.2, "effective_density_of_valence_states_at_300_K_per_cm3": 5.9e+20, "valence_top_at": "zone-boundary point k = (0.5, 0, 0)", "distance_to_the_next_valence_band_eV": 0.07}, "structure": {"cell": {"a": 8.004, "b": 7.899, "c": 10.635, "alpha": 94.51, "beta": 97.1, "gamma": 106.05}, "sites": [["C", "2i", 0.0503, 0.2869, 0.048], ["C", "2i", 0.0639, 0.4537, 0.2469], ["C", "2i", 0.1173, 0.5725, 0.7777], ["C", "2i", 0.13, 0.7408, 0.9769], ["C", "2i", 0.1501, 0.3852, 0.1594], ["C", "2i", 0.2188, 0.6708, 0.8912], ["C", "2i", 0.2581, 0.0948, 0.3566], ["C", "2i", 0.2682, 0.9278, 0.313], ["C", "2i", 0.4169, 0.9618, 0.6531], ["C", "2i", 0.4129, 0.7028, 0.9278], ["C", "2i", 0.4254, 0.7937, 0.6079], ["C", "2i", 0.4104, 0.2325, 0.3972], ["C", "2i", 0.431, 0.8984, 0.3088], ["H", "2i", 0.1386, 0.5268, 0.336], ["H", "2i", 0.1321, 0.1178, 0.3627], ["H", "2i", 0.1636, 0.6875, 0.5289], ["H", "2i", 0.1487, 0.8197, 0.284], ["H", "2i", 0.2036, 0.819, 0.0647], ["H", "2i", 0.2909, 0.4061, 0.1786], ["H", "2i", 0.4045, 0.3619, 0.4346], ["H", "2i", 0.4437, 0.5778, 0.9368], ["H", "2i", 0.4426, 0.7688, 0.2772], ["H", "2i", 0.4582, 0.7866, 0.0189], ["H", "2i", 0.4884, 0.7672, 0.8572], ["O", "2i", 0.074, 0.3535, 0.5724], ["O", "2i", 0.3697, 0.4491, 0.706], ["N", "2i", 0.2717, 0.6512, 0.5643], ["S", "2i", 0.2123, 0.4881, 0.6541], ["Cl", "2i", 0.1501, 0.1952, 0.9363], ["Cl", "2i", 0.2142, 0.9966, 0.6611]], "relaxed_in": "r²SCAN+rVV10", "starting_structure": "a measured one from the Crystallography Open Database"}, "ground_state": {"method": "r²SCAN+rVV10", "program": "dft", "energy_above_hull_meV_per_atom": 275, "magnetic_order": "none"}, "notes_on_the_results": {"notes": ["Holes, whose edge lies at the zone-boundary point k = (0.5, 0, 0): 5.52 mₑ at 10° from a, 13.8 at 18° from [01−1] and 94 at 16° from the normal to the ac plane, with a harmonic mean of 11.4. Their density-of-states mass, with all bands and valleys, is 8.20 mₑ. At the edge's own wavevector, the next band lies 0.24 eV lower. Among the states within 0.1 eV of the edge, that vertical distance falls to about 0.07 eV.", "The remaining notes are on the crystal's structure and ground state.", "Its volume ends 6% smaller than in the measured structure from which it began. The calculation leaves out thermal and zero-point expansion."], "on_the_method": {"known_error": "We have no test on crystals of molecules or on bands as narrow as its holes', whose masses depend strongly on the functional, and whose real carriers often hop as small polarons."}}, "run_times": {"this_property": ["r²SCAN+rVV10 single point with band energies, 4 runs (60 atoms, 18 k-points): from 30 s (bands at 51 k-points) to 96 s (bands at 320 k-points) on 16 vCPUs (Intel Xeon), summing to 4.9 min.", "BoltzTraP2, band interpolation and Boltzmann transport (60 atoms, 5 bands, 305 irreducible k-points): 2 s on 4 vCPUs (Intel Xeon).", "Together these used 78 vCPU-minutes."]}}